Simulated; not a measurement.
{"formula": "Li2YScTe4", "space_group": "P2/m", "property": "band gap", "method": {"name": "HSE06, without phonons or spin–orbit coupling, but for the values that name the coupling", "program": "dft", "known_error": "In our tests on 150 semiconductors to which it gave 1 to 4 eV, HSE06 missed the measured gap by 0.3 eV on average, and was up to about 1 eV too narrow in ionic ones."}, "notes": ["The change that spin–orbit coupling makes to the gap is from HSE06 made self-consistent with it.", "In our tests on 16 gaps under 4 eV, HSE06 with the coupling was 0.2 eV narrower than measured on average, and it can be 1 eV narrower in an ionic crystal.", "Coordinates of k are in the reciprocal axes of the conventional cell."], "values": {"band_gap_eV": 1.39, "gap_type": "direct", "valence_top_at": "Γ", "conduction_bottom_at": "Γ", "least_direct_gap_eV": 1.39, "band_gap_with_spin_orbit_eV": 1.06, "least_direct_gap_with_spin_orbit_eV": 1.06}, "structure": {"cell": {"a": 7.344, "b": 4.235, "c": 7.388, "beta": 109.28}, "sites": [["Li", "1a", 0, 0, 0], ["Li", "1e", 0.5, 0.5, 0], ["Y", "1f", 0, 0.5, 0.5], ["Sc", "1g", 0.5, 0, 0.5], ["Te", "2m", 0.261, 0, 0.7526], ["Te", "2n", 0.2615, 0.5, 0.254]], "relaxed_in": "r²SCAN+rVV10", "starting_structure": "a calculated one from the Alexandria database"}, "ground_state": {"method": "r²SCAN+rVV10", "program": "dft", "energy_above_hull_meV_per_atom": 16, "band_gap_eV": 0.99, "band_gap_with_spin_orbit_eV": 0.7, "magnetic_order": "none"}, "notes_on_the_results": {"notes": ["The conduction bands are as low at the zone-boundary point k = (0.5, 0.5, −0.5), to within 0.01 eV."]}, "run_times": {"this_property": ["HSE06 single point with band energies (8 atoms, 80 k-points, bands at 5 k-points): 18 s on 16 vCPUs (Intel Xeon).", "HSE06 single point (8 atoms, 16 k-points): 7 s on 16 vCPUs (Intel Xeon).", "HSE06+SOC single point (8 atoms, 16 k-points): 52 s on 16 vCPUs (Intel Xeon).", "Together these used 21 vCPU-minutes."]}}